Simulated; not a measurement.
{"formula": "Sr2Ca2SbAsO", "space_group": "I4mm", "property": "relaxed structure and formation energy", "method": {"name": "r²SCAN+rVV10", "program": "dft", "known_error": "On compounds with a large volume per atom in our tests, it missed measured formation enthalpies by 0.06 eV per atom and volumes by 1.7% on average. Its competing phases and elements may have used one too. Put on one zero, their energies agreed within 0.13 meV per atom in nine of ten, but about one magnetic run in fifty ended in another state."}, "notes": ["A learned potential took the relaxation's first steps, and DFT finished it. No distortion of lower symmetry was looked for, except any that an order of spins or orbitals brings, so the crystal may be unstable against one.", "The values with spin–orbit coupling rest on a further run, with no atom moved. All the others leave it out.", "The hull is built from a list of measured and predicted phases of these elements, in the same method. Most of those were relaxed by a learned potential and then loosely by DFT, which in a few left the potential's cell as it was.", "A label such as Sr1 counts that element's sites, in the structure's order.", "Our list of phases has no other structure of this formula, so none was compared.", "The gap in r²SCAN+rVV10 is typically 20 to 30% too narrow, by our tests.", "With spin–orbit coupling a gap in r²SCAN+rVV10 is usually too narrow, so it needn't be nearer the real one than the gap without."], "structure": {"cell": {"a": 4.679, "c": 16.557}, "sites": [["Sr", "2a", 0, 0, 0], ["Sr", "2a", 0, 0, 0.3387], ["Ca", "4b", 0, 0.5, 0.1601], ["Sb", "2a", 0, 0, 0.7981], ["As", "2a", 0, 0, 0.5336], ["O", "2a", 0, 0, 0.1564]], "relaxed_in": "r²SCAN+rVV10", "before_relaxation": {"source": "a calculated one from the Open Quantum Materials Database", "space_group": "I4mm", "cell": {"a": 4.702, "c": 16.673}, "sites": [["Sr", "2a", 0, 0, 0], ["Sr", "2a", 0, 0, 0.3403], ["Ca", "4b", 0, 0.5, 0.1605], ["Sb", "2a", 0, 0, 0.7985], ["As", "2a", 0, 0, 0.5339], ["O", "2a", 0, 0, 0.1563]]}}, "values": {"formation_energy_eV_per_atom": -1.96, "energy_above_hull_meV_per_atom": 8, "cohesive_energy_eV_per_atom": 4.39, "band_gap_eV": 1.29, "gap_is_direct": false, "least_direct_gap_eV": 1.32, "density_g_per_cm3": 4.29, "volume_Å3_per_atom": 25.89, "magnetic_order": "none", "formation_energy_with_spin_orbit_eV_per_atom": -1.96, "band_gap_with_spin_orbit_eV": 1.14, "least_direct_gap_with_spin_orbit_eV": 1.17, "dimensions_of_bonding": 3, "is_polar": true, "nearest_neighbours_Å": {"Ca–O": 2.34, "Sr–O": 2.59, "Ca–As": 3.14, "Ca–Sb": 3.27}, "neighbours": {"Sr1": "1 O at 2.59 Å, 1 Sb at 3.34 Å and 4 As at 3.36 Å", "Sr2": "1 O at 3.02 Å, 1 As at 3.23 Å and 4 Sb at 3.38 Å", "Ca": "2 O at 2.34 Å (177° apart), 2 As at 3.14 Å and 2 Sb at 3.27 Å [CaO₂As₂, with angles of 89, 96 and 177°]", "Sb": "4 Ca at 3.27 Å and 5 Sr (1 at 3.34 and 4 at 3.38 Å)", "As": "4 Ca at 3.14 Å and 5 Sr (1 at 3.23 and 4 at 3.36 Å)", "O": "4 Ca at 2.34 Å and 2 Sr at 2.59 and 3.02 Å [OCa₄Sr₂ octahedron, uneven bonds]"}, "shortest_distances_of_other_pairs_Å": {"Ca–Ca": 3.31, "Sr–Ca": 3.54}, "lowest_mixture_of_other_formulas": [{"formula": "Sr2Ca2As2O", "space_group": "I4/mmm", "share_of_atoms": 0.5, "formation_energy_eV_per_atom": -2.012, "structure_is_from": "Alexandria"}, {"formula": "Sr2Ca2Sb2O", "space_group": "I4/mmm", "share_of_atoms": 0.5, "formation_energy_eV_per_atom": -1.924, "structure_is_from": "OQMD"}], "energy_above_that_mixture_meV_per_atom": 8}, "notes_on_the_results": {"notes": ["Through its 4 As and 1 O, Sr1 shares faces with 4 Ca, edges with 4 Sr, and corners with 9 Sr (Sr–As/O–Sr 80 to 180°) and 8 Ca. Through its 1 As and 1 O, Sr2 shares corners with 5 Sr (Sr–As/O–Sr 80 to 180°) and 8 Ca. Through its 2 As and 2 O, Ca shares faces with 2 Sr, edges with 4 Ca, and corners with 8 Sr and 4 Ca (Ca–As/O–Ca 96 to 177°). That count leaves out Sb.", "The formation energy is relative to fcc Sr (ferromagnetic in r²SCAN+rVV10, unlike the real metal; the moments lower that metal by about 8 meV per Sr atom), fcc Ca, rhombohedral Sb, grey As and O₂ molecules.", "No moments survive from a start with parallel spins.", "The band gap is indirect, from Γ to the zone-boundary point k = (0, 0, 1). The least direct gap lies at the zone-boundary point k = (0, 0, 1). Here k is in the reciprocal axes of the conventional cell."]}, "run_times": {"relaxation_and_ground_state": ["The learned potential PET-MAD, first guess at the structure, which DFT may not use (7 atoms): 13 s on 4 vCPUs (AMD EPYC).", "r²SCAN+rVV10 single point, 3 runs (7 atoms): from 8 s (36 k-points) to 13 s (243 k-points) on 4 vCPUs (AMD EPYC), summing to 34 s.", "r²SCAN+rVV10 relaxation (7 atoms, 75 k-points, 5 steps): 15 s on 4 vCPUs (AMD EPYC).", "r²SCAN+rVV10 single point with band energies, 4 runs (7 atoms, 75 k-points): from 10 s (bands at 8 k-points) to 18 s (bands at 55 k-points) on 4 vCPUs (AMD EPYC), summing to 51 s.", "r²SCAN+rVV10+SOC single point with band energies (7 atoms, 36 k-points, bands at 9 k-points): 20 s on 4 vCPUs (AMD EPYC).", "r²SCAN+rVV10+SOC single point with band energies (7 atoms, 36 k-points, with a search for the band edges over many further k-points): 13 s on 16 vCPUs (AMD EPYC).", "Together these used 12 vCPU-minutes."]}}